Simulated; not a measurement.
{"formula": "CrRh3Zn2", "space_group": "P4/mmm", "property": "relaxed structure and formation energy", "method": {"name": "r²SCAN", "program": "dft", "known_error": "On magnetic metals in our tests, it missed measured formation enthalpies by 0.08 eV per atom and volumes by 2% on average. Its competing phases and elements may have used any of our builds. Put on one zero, their energies agreed within 0.13 meV per atom in nine of ten, but about one magnetic run in fifty ended in another state."}, "notes": ["A learned potential took the relaxation's first steps, and DFT finished it. No distortion of lower symmetry was looked for, except any that an order of spins or orbitals brings, so the crystal may be unstable against one.", "The hull is built from a list of measured and predicted phases of these elements, in the same method. Most of those were relaxed by a learned potential and then loosely by DFT, which in a few left the potential's cell as it was.", "In our tests the cohesive energies of 22 transition metals missed by 0.4 eV per atom on average, and a compound carries its elements' errors in proportion.", "The states at the Fermi level are averaged over about 0.1 eV.", "A label such as Rh1 counts that element's sites, in the structure's order.", "The formation energy is relative to antiferromagnetic bcc Cr, fcc Rh and hcp Zn.", "r²SCAN puts the magnetic metals Cr, Fe and Co too low in energy beside many of their compounds, so one that has been made can seem unstable, most of all where that element is among its competing phases. In our tests, the formation energies of CoSb, Co₂P, Zr₂Co, HfCo₂, FeGe, FeSi and Cr₃Si lay about 0.1 to 0.2 eV per atom above measured ones, but those of Pt's alloys with Cr or Fe (CrPt₃, FePt, FePt₃ and Fe₃Pt) lay about as far below.", "r²SCAN can give a metal moments that are too large, or that the real one lacks, and can choose the wrong order."], "structure": {"cell": {"a": 2.977, "c": 9.06}, "sites": [["Cr", "1a", 0, 0, 0], ["Rh", "1d", 0.5, 0.5, 0.5], ["Rh", "2h", 0.5, 0.5, 0.1664], ["Zn", "2g", 0, 0, 0.3371]], "relaxed_in": "r²SCAN", "before_relaxation": {"source": "a calculated one from the Alexandria database", "space_group": "P4/mmm", "cell": {"a": 3.012, "c": 9.095}, "sites": [["Cr", "1a", 0, 0, 0], ["Rh", "1d", 0.5, 0.5, 0.5], ["Rh", "2h", 0.5, 0.5, 0.1625], ["Zn", "2g", 0, 0, 0.3366]]}}, "values": {"formation_energy_eV_per_atom": -0.357, "energy_above_hull_meV_per_atom": 19, "cohesive_energy_eV_per_atom": 4.15, "band_gap_eV": 0.0, "states_at_fermi_level_per_eV_per_atom": 0.43, "unenhanced_sommerfeld_coefficient_mJ_per_K2_per_mol_of_atoms": 1.01, "density_g_per_cm3": 10.16, "volume_Å3_per_atom": 13.38, "magnetic_order": "antiferromagnetic", "kind_of_order_is_decided_in_this_method": true, "net_moment_μB_per_formula_unit": 0.0, "dimensions_of_bonding": 3, "is_polar": false, "nearest_neighbours_Å": {"Rh–Zn": 2.57, "Cr–Rh": 2.59}, "neighbours": {"Cr": "8 Rh at 2.59 Å, 4 Cr at 2.98 Å and 2 Zn at 3.05 Å", "Rh1": "8 Zn at 2.57 Å and 6 Rh (4 at 2.98 and 2 at 3.02 Å)", "Rh2": "4 Cr at 2.59 Å, 4 Zn at 2.61 Å and 6 Rh (4 at 2.98, 1 at 3.01 and 1 at 3.02 Å)", "Zn": "8 Rh (4 at 2.57 and 4 at 2.61 Å), 5 Zn (1 at 2.95 and 4 at 2.98 Å) and 1 Cr at 3.05 Å"}, "lowest_mixture_of_other_formulas": [{"formula": "CrRh4Zn3", "space_group": "P4/mmm", "share_of_atoms": 0.667, "formation_energy_eV_per_atom": -0.399, "structure_is_by_analogy": true}, {"formula": "CrRh2Zn", "space_group": "Fm-3m", "share_of_atoms": 0.333, "formation_energy_eV_per_atom": -0.324, "structure_is_by_analogy": true}], "energy_above_that_mixture_meV_per_atom": 16}, "notes_on_the_results": {"notes": ["The crystal lies 19 meV per atom above another structure of this formula, one built by analogy with a form of Rh₃Zn₂Si, in space group Cmmm. That structure has a formation energy of −0.377 eV per atom and 13.3 Å³ per atom, and is listed with 12 atoms in its primitive cell. On its own mesh of k-points, that structure's gap is zero in r²SCAN."]}, "run_times": {"relaxation_and_ground_state": ["The learned potential PET-OMat, first guess at the structure, which DFT may not use (6 atoms): 12 s on 4 vCPUs (Intel Xeon).", "r²SCAN single point, 11 runs: from 8 s (6 atoms, 128 k-points, spin-polarised) to 29 s (6 atoms, 1,152 k-points, spin-polarised) on 4 vCPUs (Intel Xeon), summing to 3.1 min.", "r²SCAN single point, 2 runs (spin-polarised): 11 s (24 atoms, 108 k-points, light settings) and 25 s (12 atoms, 576 k-points) on 16 vCPUs.", "r²SCAN relaxation, 3 runs (spin-polarised): from 6 s (6 atoms, 1,152 k-points, 4 steps) to 9 s (12 atoms, 294 k-points, 5 steps) on 16 vCPUs, summing to 23 s.", "r²SCAN single point with band energies (12 atoms, 576 k-points, bands at 144 k-points, spin-polarised): 37 s on 16 vCPUs (Intel Xeon).", "Together these used 39 vCPU-minutes."]}}